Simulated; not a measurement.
{"formula": "HfCu3Si2", "space_group": "C2/m", "property": "orbital make-up of the electronic states", "method": {"name": "r²SCAN, with Löwdin's projections of the states", "program": "our DFT code", "known_error": "In our tests on 61 crystals, our DFT code and VASP agreed within 0.05 eV on a centre and 1 point on a share nine times in ten, but another choice of orbitals often changes a share by 10 to 60% of itself, and typically moves a centre by 0.1 eV, or by 0.3 for an early metal's d and 0.7 for a metal's p."}, "notes": ["Our DFT code projects the states on free atoms' orbitals, made orthogonal by Löwdin's method, and our own script averages over energy, so counts and shares are approximate.", "A shell's centre is the mean energy of the middle 80% of its filled states, over all its element's atoms, and its marks are the means around their 10% and 90% points. Its count includes its share of the bonds, so a formally empty shell has one too.", "Energies are from the Fermi level, and states are counted down to −12 eV, or −17 for Hf 5d and Si 3p. A shell may have gaps between its marks, so its centre is a mean and needn't be a level. Weight in a distant band can pull a mark far out, and the centre too.", "Densities of states are of both spins, and are converged to about 5%, except beside narrow peaks and in dips. Those at the Fermi level are averaged over about 0.1 eV, so beside a steep edge they take in its tail.", "The rest of the states lies in shells that aren't named, such as most elements' outer s, or in no orbital, as between the atoms. Most metals' empty p shells aren't projected on, so their neighbours' counts and shares take in part of that weight.", "These states are calculated without spin–orbit coupling, which would split Hf 5d."], "structure": {"cell": {"a": 14.036, "b": 3.765, "c": 7.031, "beta": 116.9}, "sites": [["Hf", "4i", 0.1434, 0, 0.0634], ["Cu", "4i", 0.0431, 0, 0.3798], ["Cu", "4i", 0.3125, 0, 0.5384], ["Cu", "4i", 0.3949, 0, 0.2932], ["Si", "4i", 0.2021, 0, 0.7142], ["Si", "4i", 0.4805, 0, 0.827]], "relaxed_in": "r²SCAN", "starting_structure": "a calculated one from the Alexandria database"}, "values": {"filled_shells": {"Hf 5d": {"electrons_per_atom": 3.3, "centre_eV": -2.9, "lower_mark_eV": -7.6, "upper_mark_eV": -0.6}, "Cu 3d": {"electrons_per_atom": 9.7, "centre_eV": -3.94, "lower_mark_eV": -5.3, "upper_mark_eV": -2.6}, "Si 3p": {"electrons_per_atom": 3.3, "centre_eV": -4.22, "lower_mark_eV": -7.4, "upper_mark_eV": -1.0}}, "states_at_the_fermi_level_per_eV_per_atom": 0.24, "mean_states_per_eV_per_atom_in_ranges_from_the_fermi_level": {"−1.5 to 0 eV": 0.37, "−0.3 to 0 eV": 0.28, "0 to 0.3 eV": 0.22, "0 to 1.5 eV": 0.23}, "shares_at_the_fermi_level_percent": {"Hf 5d": 40, "Si 3p": 28, "Cu 3d": 16, "the rest": 16}, "states_at_the_fermi_level_per_eV_per_atom_of_its_element": {"Hf 5d": 0.57, "Cu 3d": 0.074, "Si 3p": 0.2}}, "ground_state": {"method": "r²SCAN", "program": "our DFT code", "energy_above_hull_meV_per_atom": 43, "magnetic_order": "none"}, "notes_on_the_results": {"notes": ["Within 1.5 eV of the Fermi level the density of states, per eV and atom and averaged over about 0.1 eV, is highest (0.54) at −1.35 eV. Within 1.5 eV of the Fermi level it is lowest (0.11) at +0.85 eV."]}, "run_times": {"this_property": ["Our DFT code, r²SCAN single point with density of states (12 atoms, 600 k-points, 3,564-point k-mesh for the density of states): 2.7 min on 16 vCPUs (Intel Xeon)."]}}